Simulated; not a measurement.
{"formula": "GaAs", "space_group": "P6_3mc", "property": "point defect", "of": {"defect": "interstitial H"}, "method": {"name": "HSE06 supercell at one k-point, with the atoms held where r²SCAN left them after a search in PBEsol, and corrected for its size", "program": "VASP 6.6.1, with our DFT code for the band gap and the permittivities, and pydefect 0.10.1 for the correction", "known_error": "Hydrogen's levels were 0.09 eV from measured ones on average in eight semiconductors."}, "notes": ["Charges from +1 to −1 were calculated, in a supercell of 48 atoms whose images lie 10.4 Å apart. There, at one mean-value k-point, away from Γ, VASP relaxed twelve defect structures with PBEsol, and then, with r²SCAN, the best at each charge that the defect held. A relaxation stops, often at its first step in the second functional, once it is predicted to gain under 4 meV more in the first or 8 meV in the second, and that gain is counted. One that runs out of steps may have up to 50 meV left. The size correction (after Kumagai and Oba) uses a static permittivity of 12.7 to 13.4 by axis.", "Only the nearest neighbours are listed, so longer bonds may be left out."], "values": {"host_band_gap_eV": 1.34, "stable_charges": [1, -1], "transition_levels": [{"charges": "+1/-1", "above_valence_band_eV": 0.75, "below_conduction_band_eV": 0.59}]}, "structure": {"cell": {"a": 3.994, "c": 6.587}, "sites": [["Ga", "2b", "1/3", "2/3", 0], ["As", "2b", "1/3", "2/3", 0.3739]], "relaxed_in": "r²SCAN", "starting_structure": "a calculated one from the Open Quantum Materials Database"}, "ground_state": {"method": "r²SCAN", "program": "our DFT code", "energy_above_hull_meV_per_atom": 11, "magnetic_order": "none"}, "notes_on_the_results": {"notes": ["VASP then ran HSE06 on three of the defect's structures and on the perfect cell, with the atoms held. Those are the states that were stable in r²SCAN or might become so, and the hybrid hasn't tested any other charge. The valence-band top is the perfect cell's highest level, moved by r²SCAN's step from its k-point to the true top, and the gap of 1.3 eV is HSE06's by our DFT code.", "As the Fermi level rises through the gap, the defect's charge goes from +1 to −1. (+1/−1) lies 0.75 eV above the valence-band top and 0.59 eV below the conduction-band bottom. It takes more than one electron at once (negative U), and there the charge 0 lies 0.43 eV higher.", "Counting from the valence-band top, the study from r²SCAN's energies, in the same gap, has (+1/−1) at 0.65 eV.", "At a charge of +1, it has 1 As at 1.53 Å and 1 Ga at 1.86 Å. At a charge of −1, it has 1 Ga at 1.65 Å, and one Ga atom has moved 0.8 Å towards it.", "The remaining notes are on the crystal's structure and ground state.", "The crystal lies 11 meV per atom above another structure of this formula, a measured one (COD 9008845) in space group F-43m.", "At its size, the gap in r²SCAN is typically 20 to 40% too narrow, by our tests, and can be under half the real one."]}, "run_times": {"this_property": ["Our DFT code, r²SCAN single point (4 atoms, 144 k-points): 5 s on 4 vCPUs (AMD EPYC).", "Our DFT code, HSE06 single point with band energies (4 atoms, 196 k-points, bands at 1 k-point): 20 s on 16 vCPUs (AMD EPYC).", "Our DFT code, r²SCAN single point with band energies (4 atoms, 320 k-points, bands at 4 k-points): 7 s on 4 vCPUs (AMD EPYC).", "Our DFT code, r²SCAN DFPT Γ-point phonons, permittivity and Born charges with their ground state (4 atoms, 320 k-points, 1,152-point k-mesh for the density and further k-points of its own for the field's response): 88 s on 4 vCPUs (AMD EPYC).", "pydefect, finite-size charge corrections, 14 runs: 2 to 3 s each on 4 vCPUs, summing to 32 s.", "Its runs, timed or not, include those on the perfect crystal, and the semilocal search for the defect's structures."]}}